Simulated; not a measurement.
{"formula": "NdNiGa4", "space_group": "Cmcm", "property": "relaxed structure and formation energy", "method": {"name": "r²SCAN", "program": "our DFT code", "known_error": "On compounds of trivalent lanthanides with 4f in the core in our tests, it missed measured volumes by 1.5% and five formation enthalpies by 0.1 eV per atom on average. Its competing phases and elements may have used one too. Put on one zero, their energies agreed within 0.13 meV per atom in nine of ten, but about one magnetic run in fifty ended in another state."}, "notes": ["A learned potential took the relaxation's first steps, and DFT finished it. No distortion of lower symmetry was looked for, except any that an order of spins or orbitals brings, so the crystal may be unstable against one.", "The hull is built from a list of measured and predicted phases of these elements, in the same method. Most of those were relaxed by a learned potential and then loosely by DFT, which in a few left the potential's cell as it was.", "The states at the Fermi level are averaged over about 0.1 eV.", "A label such as Ga1 counts that element's sites, in the structure's order.", "The formation energy is relative to double hcp Nd, ferromagnetic fcc Ni and α-Ga.", "Our list of phases has no other structure of this formula, so none was compared.", "Nd is calculated as trivalent, with its 4f electrons held in the core, so their moment and levels are left out. Its PAW file is pslibrary's, regenerated with an added f projector that was set by agreement with VASP.", "Holding 4f in the core leaves false steps in formation energy from one lanthanide to the next. The energy above the hull mostly cancels these steps. A frozen 4f shell overstates the lanthanides' contraction. In our r²SCAN tests against measured cells, insulators' volumes were typically 2% too large with Pr or Nd and 1 to 2% too small with Dy to Tm, against 0.5% too large with Y, La or Lu."], "structure": {"cell": {"a": 4.128, "b": 15.602, "c": 6.547}, "sites": [["Nd", "4c", 0, 0.3857, 0.25], ["Ni", "4c", 0, 0.7236, 0.25], ["Ga", "4a", 0, 0, 0], ["Ga", "4c", 0, 0.5756, 0.25], ["Ga", "8f", 0, 0.1901, 0.0534]], "relaxed_in": "r²SCAN", "before_relaxation": {"source": "a calculated one from the Materials Project", "space_group": "Cmcm", "cell": {"a": 4.134, "b": 15.584, "c": 6.535}, "sites": [["Nd", "4c", 0, 0.3853, 0.25], ["Ni", "4c", 0, 0.7233, 0.25], ["Ga", "4a", 0, 0, 0], ["Ga", "4c", 0, 0.575, 0.25], ["Ga", "8f", 0, 0.19, 0.0532]]}}, "values": {"formation_energy_eV_per_atom": -0.575, "energy_above_hull_meV_per_atom": 30, "band_gap_eV": 0.0, "states_at_fermi_level_per_eV_per_atom": 0.32, "unenhanced_sommerfeld_coefficient_mJ_per_K2_per_mol_of_atoms": 0.76, "density_g_per_cm3": 7.59, "volume_Å3_per_atom": 17.57, "magnetic_order_without_4f_moments": "none", "dimensions_of_bonding": 3, "is_polar": false, "nearest_neighbours_Å": {"Ni–Ga": 2.31, "Ga–Ga": 2.57, "Nd–Ga": 2.96}, "neighbours": {"Nd": "13 Ga at 2.96 to 3.33 Å and 2 Ni at 3.27 Å", "Ni": "7 Ga (1 at 2.31, 2 at 2.40 and 4 at 2.49 Å) and 2 Nd at 3.27 Å", "Ga1": "8 Ga (4 at 2.89, 2 at 2.99 and 2 at 3.27 Å) and 4 Nd at 3.18 Å [cuboctahedron]", "Ga2": "1 Ni at 2.31 Å, 8 Ga (4 at 2.89 and 4 at 3.02 Å) and 3 Nd (1 at 2.96 and 2 at 3.33 Å) [distorted cuboctahedron]", "Ga3": "3 Ni (1 at 2.40 and 2 at 2.49 Å), 6 Ga at 2.57 to 3.02 Å and 3 Nd (2 at 3.10 and 1 at 3.31 Å)"}, "shortest_distances_of_other_pairs_Å": {"Ni–Ni": 3.96}, "lowest_mixture_of_other_formulas": [{"formula": "Nd3NiGa10", "space_group": "Pmmm", "share_of_atoms": 0.467, "formation_energy_eV_per_atom": -0.644, "structure_is_from": "the Materials Project"}, {"formula": "Ni2Ga3", "space_group": "P-3m1", "share_of_atoms": 0.333, "formation_energy_eV_per_atom": -0.426, "structure_is_from": "the Materials Project"}, {"formula": "NdGa2", "space_group": "P6/mmm", "share_of_atoms": 0.2, "formation_energy_eV_per_atom": -0.815, "structure_is_from": "the Materials Project"}], "energy_above_that_mixture_meV_per_atom": 30}, "notes_on_the_results": {"notes": ["The relaxed crystal is itself among the listed phases, one from the Materials Project, and the Materials Project or the COD lists a sample in its space group.", "No lower state came from starting with parallel or opposed spins."]}, "run_times": {"relaxation_and_ground_state": ["The learned potential PET-OMat, first guess at the structure, which DFT may not use (12 atoms): 12 s on 4 vCPUs (AMD EPYC).", "Our DFT code, r²SCAN single point, 8 runs (12 atoms): from 15 s (162 k-points, light settings) to 38 s (162 k-points, spin-polarised, light settings) on 4 vCPUs (AMD EPYC), summing to 3.1 min.", "Our DFT code, r²SCAN single point, 5 runs: from 15 s (12 atoms, 480 k-points) to 32 s (24 atoms, 96 k-points, spin-polarised, light settings) on 16 vCPUs (AMD EPYC), summing to 2.0 min.", "Our DFT code, r²SCAN relaxation, 2 runs (12 atoms): 14 s (200 k-points, 6 steps) and 20 s (480 k-points, 5 steps) on 16 vCPUs (AMD EPYC).", "Our DFT code, r²SCAN single point with band energies (12 atoms, 240 k-points, bands at 217 k-points): 16 s on 16 vCPUs (AMD EPYC).", "Together these used 58 vCPU-minutes."]}}